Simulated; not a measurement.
{"formula": "CsPbI3", "space_group": "Pnma", "property": "formation and cohesive energy", "units": {"formation energy": "eV per atom", "cohesive energy": "eV per atom"}, "notes": ["The measured volume is a single paper's, mostly at room temperature, and other papers' can differ from it by 1 or 2%.", "These energies are for 0 K, without zero-point motion, and without spin–orbit coupling unless their method names it.", "The starting structure is a measured one from the Crystallography Open Database, with 20 atoms in the primitive cell.", "Two forms have this group. This is the black perovskite, and the yellow form is calculated apart.", "A method without structure_from relaxed the crystal itself. Its time sums all of its runs on this crystal, with any search of magnetic orders. A method with structure_from starts from that ground state, whose runs its time leaves out, and so does one with relaxed_again_from, which then relaxes the crystal by its own method. Runs on elements and free atoms, which many crystals share, are mostly left out too. Machines differ, so like runs' times can differ severalfold. K-points are counted before symmetry."], "calculated": {"the local density approximation": [{"method": "LDA", "program": "our DFT code", "notes": ["Its PAW files were made for PBE, and in tests two programs' LDA formation energies typically differed by 0.01 eV per atom, and by 0.02 in oxides."], "values": {"formation energy": -0.992}, "vCPU_hours": 0.59, "longest_run": "Our DFT code, LDA single point (20 atoms, 18 k-points, spin-polarised): 1.7 min on 4 vCPUs (Intel Xeon)"}], "GGAs": [{"method": "AM05", "program": "VASP 6.6.1", "values": {"formation energy": -0.997}}, {"method": "BLYP", "program": "our DFT code", "values": {"formation energy": -1.101}, "vCPU_hours": 0.56, "longest_run": "Our DFT code, BLYP relaxation (20 atoms, 12 k-points, 6 steps): 97 s on 4 vCPUs (Intel Xeon)"}, {"method": "PBE", "program": "VASP 6.6.1", "values": {"formation energy": -1.039}}, {"method": "PBE", "program": "our DFT code", "values": {"formation energy": -1.042}, "vCPU_hours": 0.72, "longest_run": "Our DFT code, PBE single point (20 atoms, 18 k-points, spin-polarised): 2.1 min on 4 vCPUs (Intel Xeon)"}, {"method": "PBEsol", "program": "our DFT code", "values": {"formation energy": -1.0}, "vCPU_hours": 0.58, "longest_run": "Our DFT code, PBEsol single point (20 atoms, 18 k-points, spin-polarised): 98 s on 4 vCPUs (Intel Xeon)"}, {"method": "PBEsol", "program": "VASP 6.6.1", "values": {"formation energy": -0.998}}, {"method": "revPBE", "program": "our DFT code", "values": {"formation energy": -1.042}, "vCPU_hours": 0.55, "longest_run": "Our DFT code, revPBE relaxation (20 atoms, 12 k-points, 6 steps): 95 s on 4 vCPUs (Intel Xeon)"}, {"method": "RPBE", "program": "our DFT code", "values": {"formation energy": -1.05}, "vCPU_hours": 0.68, "longest_run": "Our DFT code, RPBE relaxation (20 atoms, 12 k-points, 6 steps): 1.7 min on 4 vCPUs (Intel Xeon)"}], "GGAs with dispersion forces": [{"method": "BEEF-vdW", "program": "VASP 6.6.1", "values": {"formation energy": -1.083}}, {"method": "optB86b-vdW", "program": "VASP 6.6.1", "values": {"formation energy": -1.037}}, {"method": "optB88-vdW", "program": "VASP 6.6.1", "values": {"formation energy": -1.069}}, {"method": "PBE+D3", "program": "our DFT code", "values": {"formation energy": -1.018}, "vCPU_hours": 0.72, "longest_run": "Our DFT code, PBE+D3 single point (20 atoms, 18 k-points, spin-polarised): 2.0 min on 4 vCPUs (Intel Xeon)"}, {"method": "rev-vdW-DF2", "program": "VASP 6.6.1", "values": {"formation energy": -1.029}}, {"method": "revPBE+D3", "program": "our DFT code", "values": {"formation energy": -1.006}, "vCPU_hours": 0.63, "longest_run": "Our DFT code, revPBE+D3 relaxation (20 atoms, 12 k-points, 6 steps): 1.7 min on 4 vCPUs (Intel Xeon)"}, {"method": "rVV10", "program": "VASP 6.6.1", "caution": "Some of these results are doubtful; see the notes after them.", "values": {"formation energy": -1.028}, "notes_on_the_results": {"notes": ["Its relaxation moved far from the starting structure, so its bonding may differ from the real crystal's."]}}, {"method": "vdW-DF-cx", "program": "VASP 6.6.1", "values": {"formation energy": -1.019}}, {"method": "vdW-DF2", "program": "VASP 6.6.1", "values": {"formation energy": -1.115}}, {"method": "vdW-DF3-opt2", "program": "VASP 6.6.1", "caution": "Some of these results are doubtful; see the notes after them.", "values": {"formation energy": -1.022}, "notes_on_the_results": {"notes": ["Its relaxation moved far from the starting structure, so its bonding may differ from the real crystal's."]}}], "meta-GGAs": [{"method": "LAK", "program": "VASP 6.6.1", "values": {"formation energy": -1.178}}, {"method": "MS2", "program": "VASP 6.6.1", "values": {"formation energy": -1.044}}, {"method": "revTPSS", "program": "VASP 6.6.1", "notes": ["In our tests this functional took one or more elements, which it isn't run on, to energies that seem too low by over 0.1 eV per atom. A compound could do the same."], "values": {"formation energy": -1.059}}, {"method": "r²SCAN", "program": "our DFT code", "values": {"formation energy": -1.193, "cohesive energy": 2.65}, "vCPU_hours": 0.64, "longest_run": "Our DFT code, r²SCAN single point (20 atoms, 18 k-points, spin-polarised): 1.7 min on 4 vCPUs (Intel Xeon)"}, {"method": "r²SCAN", "program": "VASP 6.6.1", "values": {"formation energy": -1.192, "cohesive energy": 2.64}}, {"method": "r²SCAN", "program": "ABINIT 10.8.3", "values": {"formation energy": -1.197}}, {"method": "r²SCAN+D3", "program": "our DFT code", "values": {"formation energy": -1.181}, "vCPU_hours": 0.81, "longest_run": "Our DFT code, r²SCAN+D3 single point (20 atoms, 18 k-points, spin-polarised): 2.5 min on 4 vCPUs (Intel Xeon)"}, {"method": "r²SCAN+D4", "program": "our DFT code", "values": {"formation energy": -1.182}, "vCPU_hours": 0.75, "longest_run": "Our DFT code, r²SCAN+D4 single point (20 atoms, 18 k-points, spin-polarised): 2.5 min on 4 vCPUs (Intel Xeon)"}, {"method": "r²SCAN+rVV10", "program": "our DFT code", "values": {"formation energy": -1.17, "cohesive energy": 2.82}, "vCPU_hours": 0.72, "longest_run": "Our DFT code, r²SCAN+rVV10 single point with band energies (20 atoms, 18 k-points, bands at 47 k-points): 32 s on 16 vCPUs (AMD EPYC)"}, {"method": "r²SCAN-L", "program": "VASP 6.6.1", "notes": ["In our tests this functional took one or more elements, which it isn't run on, to energies that seem too low by over 0.1 eV per atom. A compound could do the same."], "values": {"formation energy": -1.156}}, {"method": "SCAN", "program": "VASP 6.6.1", "values": {"formation energy": -1.113}}, {"method": "r²SCAN+rVV10, corrected for spin–orbit coupling", "program": "our DFT code", "structure_from": "r²SCAN+rVV10", "spin_orbit_shift_from": {"formation energy": "r²SCAN+rVV10+SOC in our DFT code"}, "values": {"formation energy": -1.113}, "vCPU_hours": 0.16, "longest_run": "Our DFT code, r²SCAN+rVV10+SOC single point with band energies (20 atoms, 8 k-points, bands at 9 k-points): 36 s on 16 vCPUs (Intel Xeon)"}, {"method": "r²SCAN, corrected for spin–orbit coupling", "program": "our DFT code", "structure_from": "r²SCAN", "spin_orbit_shift_from": {"formation energy": "r²SCAN+SOC in our DFT code"}, "values": {"formation energy": -1.136}, "vCPU_hours": 0.19, "longest_run": "Our DFT code, r²SCAN+SOC single point with band energies (20 atoms, 8 k-points, bands at 10 k-points): 43 s on 16 vCPUs (AMD EPYC)"}], "hybrid functionals": [{"method": "B3LYP", "program": "our DFT code", "values": {"formation energy": -1.202}, "vCPU_hours": 1.7, "longest_run": "Our DFT code, B3LYP relaxation (20 atoms, 8 k-points, 5 steps): 1.8 min on 32 vCPUs (AMD EPYC)"}, {"method": "HSE06", "program": "our DFT code", "values": {"formation energy": -1.137}, "vCPU_hours": 2.1, "longest_run": "Our DFT code, HSE06 relaxation (20 atoms, 8 k-points, 5 steps): 2.1 min on 32 vCPUs (AMD EPYC)"}, {"method": "HSE06", "program": "VASP 6.6.1", "values": {"formation energy": -1.145}}, {"method": "HSE06+D3", "program": "our DFT code", "values": {"formation energy": -1.117}, "vCPU_hours": 1.7, "longest_run": "Our DFT code, HSE06+D3 relaxation (20 atoms, 8 k-points, 5 steps): 80 s on 32 vCPUs (AMD EPYC)"}, {"method": "HSEsol", "program": "our DFT code", "values": {"formation energy": -1.114}, "vCPU_hours": 7.5, "longest_run": "Our DFT code, HSEsol relaxation (20 atoms, 8 k-points, 7 steps): 11 min on 32 vCPUs (AMD EPYC)"}, {"method": "PBE0", "program": "our DFT code", "values": {"formation energy": -1.155}, "vCPU_hours": 2.1, "longest_run": "Our DFT code, PBE0 relaxation (20 atoms, 8 k-points, 5 steps): 2.4 min on 32 vCPUs (AMD EPYC)"}, {"method": "r²SCAN0", "program": "our DFT code", "values": {"formation energy": -1.249}, "vCPU_hours": 1.9, "longest_run": "Our DFT code, r²SCAN0 relaxation (20 atoms, 8 k-points, 4 steps): 2.1 min on 32 vCPUs (AMD EPYC)"}, {"method": "r²SCANh", "program": "our DFT code", "values": {"formation energy": -1.218}, "vCPU_hours": 1.3, "longest_run": "Our DFT code, r²SCAN single point (20 atoms, 18 k-points, spin-polarised): 1.7 min on 4 vCPUs (Intel Xeon)"}, {"method": "HSE06, corrected for spin–orbit coupling", "program": "our DFT code", "structure_from": "HSE06", "spin_orbit_shift_from": {"formation energy": "r²SCAN+SOC in our DFT code"}, "values": {"formation energy": -1.08}, "vCPU_hours": 0.8, "longest_run": "Our DFT code, HSE06+SOC single point (20 atoms, 4 k-points): 72 s on 32 vCPUs (AMD EPYC)"}]}, "without_a_value": [{"methods": ["OFR2 in VASP"], "why": "Our set-up doesn't run it."}]}